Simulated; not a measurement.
{"title": "H* + H* → H₂(g), at the two atoms of one dimer (Si–H and Si–H) on Si₀.₅Ge₀.₅(001)-2×1", "sort": "recombinative desorption", "process": "epitaxy on Si₀.₅Ge₀.₅ from the vapour, or its doping, pretreatment or contamination", "equation": "H* + H* → H₂(g)", "surface": "Si₀.₅Ge₀.₅(001)-2×1: rows of dimers, eight to a cell. It is clean but for the reacting site. The site is the two atoms of one dimer (Si and Si), which each bear H. In the equation, * marks a group on the surface.", "series": [{"series": "recombinative desorption, as the crystal changes (reaction: H* + H* → H₂(g); face: (001)-2×1; cover of the other sites: none; site: the two atoms of one dimer)", "what_changes": "the crystal", "here": "Si₀.₅Ge₀.₅, at the two atoms of one dimer (Si–H and Si–H)"}, {"series": "recombinative desorption, as the strain changes (reaction: H* + H* → H₂(g); crystal: Si₀.₅Ge₀.₅; face: (001)-2×1; cover of the other sites: none; at the two atoms of one dimer (Si–H and Si–H))", "what_changes": "the strain", "here": "none"}, {"series": "recombinative desorption, as the reaction changes (crystal: Si₀.₅Ge₀.₅; face: (001)-2×1; cover of the other sites: none; site: the two atoms of one dimer)", "what_changes": "the reaction", "here": "H* + H* → H₂(g), at the two atoms of one dimer (Si–H and Si–H)"}, {"series": "recombinative desorption, as the cover of the other sites changes (reaction: H* + H* → H₂(g); crystal: Si₀.₅Ge₀.₅; face: (001)-2×1; at the two atoms of one dimer (Si–H and Si–H))", "what_changes": "the cover of the other sites", "here": "none"}, {"series": "recombinative desorption, as the site changes (reaction: H* + H* → H₂(g); crystal: Si₀.₅Ge₀.₅; face: (001)-2×1; cover of the other sites: none)", "what_changes": "the site", "here": "at the two atoms of one dimer (Si–H and Si–H)"}], "method": {"slab": "The slab has 7 atomic layers, and was built at the weighted mean of the r²SCAN+rVV10 lattice constants of Si and Ge. Its atoms are in one fixed random arrangement, apart from the site's, and other arrangements would give other values. Its lowest two layers are held, as is the underside's ending of H. The top's reconstruction and cover were chosen, and weren't tested against others. For this record DFT relaxed all but the 64 held atoms of the slab's 146 (Ge₅₅Si₅₇H₃₄), in a periodic cell of 15.69 by 15.69 Å at 90° (2.46 nm²) that is 25 Å high.", "dft": "Plane-wave PAW DFT in our DFT code, with a cutoff of 510 eV (around which the plane waves fade out), the single k-point (0.25, 0.25), Gaussian smearing of 0.02 eV and a dipole correction. Each gas is one molecule in a box, at the same cutoff. Structures were converged on r²SCAN+rVV10's own forces, to 0.03 eV/Å unless a doubt says otherwise, by our optimiser, in which a learned potential only chooses the next point. Each energy is then a single point with a search for lower electronic states, magnetic ones included. The values in HSE06-D3(BJ), rev-vdW-DF2 and RPBE are such single points on r²SCAN+rVV10's structures, and not those methods' own minima or saddles. RPBE has no dispersion term, so can put a state that dispersion binds, as it does a large adsorbed molecule, far too high.", "search": "Paths were searched with the potential PET-MAD (PET-MAD-S 1.6, learned from r²SCAN without spin), with D3(BJ) added. From 3 choices of reacting atoms it relaxed 96 poses with the bonds half made, tried to climb from 3 of them to saddles, and drove the bonds from 10 other starts, and found 13 paths, repeats included. 2 of the lowest paths were then tried in DFT. The record gives one that runs downhill from the gas if there is one, and otherwise the lowest, preferring those without side reactions. Each saddle has a negative curvature in DFT, and was followed down on both sides. A lower path, or another reaction altogether, may exist.", "zero_point_terms": "They are harmonic, from the vibrations of 8 atoms at and around the reacting bonds, with all the others held. Each is for r²SCAN+rVV10's own states, and needn't suit a method whose value is between others."}, "known_errors": ["This sort of step missed our check against measurements. Against 6 measured barriers to the desorption of H₂ from Si, Ge and diamond, and of HCl and HBr from Ge, with zero-point terms added and the lowest of our mechanisms for each, r²SCAN+rVV10 was off by 0.33 eV on average (15% of their mean size), and too high in 4. On the same structures the error was 0.34 eV (15%) in HSE06-D3(BJ), 0.43 eV (19%) in rev-vdW-DF2, 0.49 eV (21%) in RPBE. Of 8 differences over 0.3 eV between those cases, r²SCAN+rVV10 had the right sign in 8, and was off by 0.63 eV (39%) on average. Most of the references rest on desorption peaks with an assumed prefactor, and are uncertain by about 15%. The largest misses, on diamond, are each for one mechanism. ", "In 94 random steps of this kind, a second search with two to four times the tries found a path more than 0.1 eV lower, or one with no barrier, in 6, where barriers averaged 1.0 eV. Six slower ones hadn't ended, and neither search can find a mechanism that wasn't among its routes.", "On our structures, mostly of non-metals, VASP's single points repeated 133 of r²SCAN+rVV10's barriers to 0.008 eV on average (1% of their mean size), and 159 reaction energies to 0.012 eV (1%). A finer k-mesh moved such values by under 0.01 eV on average (under 1%), and by 0.17 eV at most.", "Energies are electronic ones, extrapolated to no smearing, with no zero-point, thermal or entropy terms and no spin–orbit coupling. They hold for this slab and coverage, and the slab's size wasn't varied for this case."], "reacting_bonds": {"site_and_mechanism": "the two groups join and leave", "bonds_to_form": ["H145–H146"], "bonds_to_break": ["Si11–H145", "Si12–H146"], "pairs_that_the_search_drew_together": ["Si12–H145"]}, "outcome": "One saddle was found on the path.", "values": [{"quantity": "barrier", "definition": "The energy of the saddle less that of the surface before the step.", "eV": {"r²SCAN+rVV10": 2.47, "HSE06-D3(BJ)": 2.42, "rev-vdW-DF2": 2.29, "RPBE": 2.3}, "agreement": "The slab's 3 methods with dispersion span 0.18 eV, or 7% of r²SCAN+rVV10's value.", "zero_point_term_to_add_eV": {"r²SCAN+rVV10": -0.11}}, {"quantity": "reverse barrier", "definition": "The energy of the saddle less that of the path's end.", "eV": {"r²SCAN+rVV10": 0.49, "HSE06-D3(BJ)": 0.55, "rev-vdW-DF2": 0.63, "RPBE": 0.7}, "agreement": "The slab's 3 methods with dispersion span 0.14 eV, or 29% of r²SCAN+rVV10's value.", "zero_point_term_to_add_eV": {"r²SCAN+rVV10": 0.0}}, {"quantity": "reaction energy", "definition": "The energy of the products apart less that of the surface before the step. It's negative where the step releases energy. The surface after is the lowest of 3 relaxed forms.", "eV": {"r²SCAN+rVV10": 2.03, "HSE06-D3(BJ)": 1.97, "rev-vdW-DF2": 1.71, "RPBE": 1.57}, "agreement": "The slab's 3 methods with dispersion agree on the sign, and span 0.32 eV, or 16% of r²SCAN+rVV10's value. RPBE, without dispersion, has the same sign as r²SCAN+rVV10.", "zero_point_term_to_add_eV": {"r²SCAN+rVV10": -0.16}}, {"quantity": "reaction energy before anything leaves", "definition": "The energy of the path's end less that of the surface before the step.", "eV": {"r²SCAN+rVV10": 1.98, "HSE06-D3(BJ)": 1.88, "rev-vdW-DF2": 1.65, "RPBE": 1.6}, "agreement": "The slab's 3 methods with dispersion agree on the sign, and span 0.33 eV, or 17% of r²SCAN+rVV10's value. RPBE, without dispersion, has the same sign as r²SCAN+rVV10.", "zero_point_term_to_add_eV": {"r²SCAN+rVV10": -0.11}}, {"quantity": "desorption energy of what leaves", "definition": "The energy of the products apart less that of the path's end. It includes the surface's relaxation afterwards, and no barrier to it was searched for.", "eV": {"r²SCAN+rVV10": 0.05, "HSE06-D3(BJ)": 0.09, "rev-vdW-DF2": 0.06, "RPBE": -0.02}, "agreement": "The slab's 3 methods with dispersion agree on the sign, and span 0.04 eV.", "zero_point_term_to_add_eV": {"r²SCAN+rVV10": -0.05}}], "rate_constants": {"about": "log₁₀ of rates in s⁻¹ over one saddle at one site, by harmonic transition-state theory. Each takes its method's energies, and r²SCAN+rVV10's quantum vibrations of the atoms that the zero-point terms cover, with those under 50 cm⁻¹ raised to that. The spread is that of the methods with dispersion. It isn't the whole error, since tunnelling, other paths, anharmonic motion and the other atoms' entropy are left out. None is given where a barrier is too low for the theory, or from a molecule that the method binds by under 3kT. They haven't been checked against measurements, and aren't rates of growth or etching.", "tables": [{"of": "From the surface before the step over the saddle.", "rates": [{"celsius": 400, "log10_per_second": {"r²SCAN+rVV10": -4.4, "HSE06-D3(BJ)": -4.1, "rev-vdW-DF2": -3.1, "RPBE": -3.2}, "spread_in_decades": 1.3}, {"celsius": 600, "log10_per_second": {"r²SCAN+rVV10": -0.3, "HSE06-D3(BJ)": -0.1, "rev-vdW-DF2": 0.7, "RPBE": 0.7}, "spread_in_decades": 1.0}, {"celsius": 800, "log10_per_second": {"r²SCAN+rVV10": 2.3, "HSE06-D3(BJ)": 2.5, "rev-vdW-DF2": 3.1, "RPBE": 3.1}, "spread_in_decades": 0.8}, {"celsius": 1000, "log10_per_second": {"r²SCAN+rVV10": 4.1, "HSE06-D3(BJ)": 4.3, "rev-vdW-DF2": 4.8, "RPBE": 4.7}, "spread_in_decades": 0.7}]}]}, "notes": ["Some of this surface's bare mixed dimers have Si up, as a row's tilts were started alternating. ", "HSE06-D3(BJ)'s values are less sure, since the program warned of the surface before the step, the saddle, the path's end and the surface after the step (dispersion reference change)."], "states": {"about": "All of these are r²SCAN+rVV10's, unless a key names another method. An atom's number is its place in the cell, and a bonded neighbour is any atom within about 1.3 times the sum of the covalent radii, which at a saddle can be a mere contact. Energies count from the surface before the step, with any arriving gas far away. An imaginary wavenumber is from DFT's curvature along a direction that the optimiser's model gave, so its size is a lower limit. Stiff vibrations are the harmonic ones above 1300 cm⁻¹, of the atoms around the reacting bonds alone. Bader's charges are left out where their basins were doubtful, and on a slab with covalent bonds between like atoms, where their signs can mislead. Löwdin's are on another scale, and are too positive by the electrons that their orbitals miss, as their mean shows. A slab's gap and edges are those of the whole thin slab at its k-points, surface states and underside included, so they aren't the material's own. Those points omit Γ, so they can overstate even the slab's gap, and serve only to compare states. Where a molecule has no bound empty level, its LUMO is a state of its box. The dipole is the whole cell's, and is positive where its positive end is on top.", "in_order": [{"state": "the surface before the step", "is": "a minimum", "energy_eV": 0.0, "lengths_Å": {"H145–H146": 3.45, "Si11–H145": 1.49, "Si12–H146": 1.49, "Si12–H145": 3.27}, "stiff_vibrations_per_cm": [2158, 2169], "bonded_neighbours_Å": {"Si11": "H145 1.49, Si27 2.37, Si12 2.40, Ge23 2.41", "Si12": "H146 1.49, Si11 2.40, Ge28 2.40, Ge24 2.40", "H145": "Si11 1.49", "H146": "Si12 1.49"}, "loewdin_charges_e": {"Si11": 0.19, "Si12": 0.19, "H145": -0.04, "H146": -0.04, "mean of all atoms": 0.03}, "gap_eV": {"r²SCAN+rVV10": 0.65, "HSE06-D3(BJ)": 1.01}, "band_edges_from_the_vacuum_eV": {"r²SCAN+rVV10": {"highest_filled": -5.23, "lowest_empty": -4.58}, "HSE06-D3(BJ)": {"highest_filled": -5.36, "lowest_empty": -4.35}}, "dipole_e_Å": -0.2}, {"state": "the path's start", "is": "a minimum", "energy_eV": 0.0, "lengths_Å": {"H145–H146": 3.45, "Si11–H145": 1.49, "Si12–H146": 1.49, "Si12–H145": 3.28}}, {"state": "the saddle", "is": "a saddle", "energy_eV": 2.47, "lengths_Å": {"H145–H146": 0.99, "Si11–H145": 2.03, "Si12–H146": 1.67, "Si12–H145": 1.74}, "angles_deg": {"Si11–H145–H146": 149, "Si12–H146–H145": 77}, "imaginary_wavenumber_per_cm": 892, "stiff_vibrations_per_cm": [1405, 1814], "bonded_neighbours_Å": {"Si11": "Si27 2.39, Si12 2.44, Ge23 2.44", "Si12": "H146 1.67, H145 1.74, Ge28 2.39, Ge24 2.40, Si11 2.44", "H145": "H146 0.99, Si12 1.74", "H146": "H145 0.99, Si12 1.67"}, "loewdin_charges_e": {"Si11": -0.16, "Si12": 0.27, "H145": 0.15, "H146": 0.05, "mean of all atoms": 0.04}, "gap_eV": {"r²SCAN+rVV10": 0.64, "HSE06-D3(BJ)": 1.0}, "dipole_e_Å": -0.18}, {"state": "the path's end", "is": "a minimum", "energy_eV": 1.98, "lengths_Å": {"H145–H146": 0.74, "Si11–H145": 3.93, "Si12–H146": 3.17, "Si12–H145": 3.12}, "stiff_vibrations_per_cm": [4373], "bonded_neighbours_Å": {"Si11": "Si12 2.34, Si27 2.39, Ge23 2.44", "Si12": "Si11 2.34, Ge24 2.37, Ge28 2.38", "H145": "H146 0.74", "H146": "H145 0.74"}, "loewdin_charges_e": {"Si11": -0.11, "Si12": 0.27, "H145": 0.04, "H146": 0.04, "mean of all atoms": 0.03}, "gap_eV": {"r²SCAN+rVV10": 0.62, "HSE06-D3(BJ)": 0.99}, "dipole_e_Å": -0.24}, {"state": "the surface after the step", "is": "a minimum", "bonded_neighbours_Å": {"Si11": "Si12 2.33, Si27 2.39, Ge23 2.43", "Si12": "Si11 2.33, Ge24 2.37, Ge28 2.38"}, "loewdin_charges_e": {"Si11": -0.1, "Si12": 0.26, "mean of all atoms": 0.03}, "gap_eV": {"r²SCAN+rVV10": 0.62, "HSE06-D3(BJ)": 0.98}, "band_edges_from_the_vacuum_eV": {"r²SCAN+rVV10": {"highest_filled": -5.25, "lowest_empty": -4.64}, "HSE06-D3(BJ)": {"highest_filled": -5.38, "lowest_empty": -4.4}}, "dipole_e_Å": -0.26}, {"state": "the leaving gas", "is": "a molecule of H₂", "lengths_Å": {"H145–H146": 0.74}, "stiff_vibrations_per_cm": [4430], "bonded_neighbours_Å": {"H145": "H146 0.74", "H146": "H145 0.74"}, "loewdin_charges_e": {"H145": 0.04, "H146": 0.04, "mean of all atoms": 0.04}, "homo_lumo_gap_eV": {"r²SCAN+rVV10": 10.91, "HSE06-D3(BJ)": 11.49}}]}, "structures": {"about": "Positions in Å of the reacting groups and the atoms that hold them, with the vacuum along +z. The slab is periodic in its plane, so two bonded atoms may be printed a cell apart. The minima and saddles are r²SCAN+rVV10's.", "the path's start": "Si11 8.71 7.95 15.18; Si12 11.10 7.89 15.15; Ge23 7.97 5.97 14.01; Ge24 11.68 5.84 14.03; Si27 8.01 9.82 13.90; Ge28 11.68 9.87 13.91; H145 8.15 8.00 16.56; H146 11.60 7.96 16.56", "the saddle": "Si11 8.57 7.96 15.41; Si12 10.94 7.88 14.83; Ge23 7.98 6.03 14.04; Ge24 11.68 5.75 14.01; Si27 8.02 9.76 13.94; Ge28 11.68 9.95 13.89; H145 10.31 7.99 16.45; H146 11.30 7.98 16.46", "the path's end": "Si11 8.56 7.96 15.45; Si12 10.77 7.85 14.69; Ge23 7.96 6.05 14.06; Ge24 11.71 5.76 14.07; Si27 8.01 9.74 13.95; Ge28 11.69 9.90 13.91; H145 11.84 8.43 17.56; H146 12.53 8.40 17.28"}, "run_times": ["relaxations with the learned potential PET-MAD and D3(BJ) (146 atoms): 47 s on 8 vCPUs (AMD EPYC).", "r²SCAN+rVV10 relaxation in our DFT code, with the learned potential PET-MAD choosing the steps, 6 runs (144 to 146 atoms): 78 to 134 s each on 16 vCPUs (AMD EPYC).", "r²SCAN+rVV10 single point in our DFT code, with a search for lower electronic states, 10 runs (144 to 146 atoms): 253 to 720 s each on 16 vCPUs (AMD EPYC, Intel Xeon).", "search for the step's paths with the learned potential PET-MAD and D3(BJ) (146 atoms): 712 s on 16 vCPUs (AMD EPYC).", "r²SCAN+rVV10 search for saddles and their ends in our DFT code, with the learned potential PET-MAD choosing the steps (146 atoms): 2,541 s on 16 vCPUs (AMD EPYC).", "r²SCAN+rVV10 relaxation of a molecule in our DFT code, with the learned potential PET-MAD choosing the steps (2 atoms): 22 s on 8 vCPUs (Intel Xeon).", "r²SCAN+rVV10 single point of a molecule in our DFT code, with a search for lower electronic states (2 atoms): 13 s on 8 vCPUs (AMD EPYC).", "rev-vdW-DF2 single point of a molecule in our DFT code, with a search for lower electronic states (2 atoms): 28 s on 8 vCPUs (Intel Xeon).", "RPBE single point of a molecule in our DFT code, with a search for lower electronic states (2 atoms): 17 s on 8 vCPUs (Intel Xeon).", "HSE06-D3(BJ) single point of a molecule in our DFT code, with a search for lower electronic states (2 atoms): 29 s on 8 vCPUs (Intel Xeon).", "rev-vdW-DF2 single point in our DFT code, with a search for lower electronic states (146 atoms): 135 s on 16 vCPUs (AMD EPYC).", "RPBE single point in our DFT code, with a search for lower electronic states (146 atoms): 95 s on 16 vCPUs (AMD EPYC).", "HSE06-D3(BJ) single point in our DFT code, with a search for lower electronic states (146 atoms): 26 s on one H200.", "rev-vdW-DF2 single points on 3 structures in our DFT code, with a search for lower electronic states (146 atoms): 427 s on 16 vCPUs (AMD EPYC).", "RPBE single points on 3 structures in our DFT code, with a search for lower electronic states (146 atoms): 413 s on 16 vCPUs (AMD EPYC).", "HSE06-D3(BJ) single points on 3 structures in our DFT code, with a search for lower electronic states (146 atoms): 93 s on one H200.", "r²SCAN+rVV10 force constants by finite differences in our DFT code, 4 runs (144 to 146 atoms): 674 to 1,434 s each on 16 vCPUs (AMD EPYC).", "r²SCAN+rVV10 force constants by finite differences in our DFT code (2 atoms): 56 s on 8 vCPUs (Intel Xeon)."]}